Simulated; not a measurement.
{"formula": "CaAl2Si2O7(OH)2·H2O", "space_group": "Cmcm", "property": "the elastic constants, and the bulk, shear and Young's moduli, in a hybrid", "method": {"name": "small strains in a hybrid, starting from the crystal as relaxed in PBE0", "program": "dft", "run_in": "PBE0", "in_general": "The crystal is strained slightly along each independent direction, in the hybrid that relaxed it and its own magnetic order. Each cell's atoms are relaxed on a coarse k-mesh, and r²SCAN's change of stress on a fine one corrects for that, except in a magnetic or correlated insulator, or where a strain nearly closes r²SCAN's gap. The moduli are Hill's means at 0 K. The DFT code relaxes the crystal and each strained cell's atoms, and gives the stresses. Our own scripts combine them and fit the constants."}, "structure": {"cell": {"a": 5.832, "b": 8.837, "c": 13.123}, "sites": [["Ca", "4c", 0, 0.1647, 0.25], ["Al", "8d", 0.25, 0.25, 0], ["H", "8f", 0, 0.0358, 0.5635], ["H", "8f", 0, 0.1638, 0.6882], ["Si", "8f", 0, 0.4822, 0.6324], ["O", "4c", 0, 0.4514, 0.25], ["O", "4c", 0, 0.8963, 0.25], ["O", "8f", 0, 0.1433, 0.552], ["O", "8f", 0, 0.3606, 0.0652], ["O", "16h", 0.2288, 0.3818, 0.6151]], "relaxed_in": "PBE0", "starting_structure": "a measured one from the Crystallography Open Database"}, "values": {"bulk_modulus_in_GPa": null, "shear_modulus_in_GPa": null, "Young's_modulus_in_GPa": null}, "notes_on_the_results": {"notes": ["There are no elastic constants in PBE0. The strained cells are first relaxed in r²SCAN, from PBE0's structure. There a strain of about 1% moves atoms by up to 0.25 Å, too far for the stresses to be taken as linear in it. So in that functional, and at that lattice, the crystal is very soft along that motion, or unstable. Atoms of the site O2 move furthest, one of them roughly along a, under the strain ε₃ = −1%, ε₆ = +1.5% (x along a and y in the plane of a and b)."]}, "run_times": {"this_calculation": ["r²SCAN relaxation in a fixed cell for the elastic constants, 7 runs (38 atoms, 64 k-points): from 13 s (5 steps) to 68 s (7 steps) on 16 vCPUs, summing to 3.6 min."]}}